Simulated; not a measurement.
{"formula": "ZrIr", "space_group": "Pm-3m", "property": "surface energy and work function", "of": {"face": "(1 1 0)", "termination": "ZrIr, with ZrIr at 2.33 Å beneath it as cut"}, "method": {"name": "r²SCAN on a slab", "program": "dft", "known_error": "In our r²SCAN tests, work functions were 0.2 eV too low on average and up to 0.7 (37 faces of 16 crystals), and five elements' mean surface energies within 21% of measurement; compounds' are untested."}, "notes": ["The surface stress is rough: in our test on one face of a metal, it went from 0.8 to 1.9 N/m with the mesh and the thickness.", "The cut breaks 26.1 Zr–Ir (2.85 Å), 13.0 Ir–Ir (3.29 Å) and 13.0 Zr–Zr (3.29 Å) bonds per nm², for the two new faces together.", "The slab is bare and stoichiometric. A learned potential (PET-OMat) chose its cut and starting positions, from which r²SCAN relaxed it, with its middle held. A reconstruction may have been missed, and no other thickness was tried.", "The values leave out spin–orbit coupling.", "The remaining notes are on the crystal's structure and ground state.", "A real form can lie above another if it is made at high pressure or temperature. DFT can also misrank two forms, as r²SCAN puts rutile above anatase, and hcp Co above bcc."], "caution": "Some of these results are doubtful; see the notes after them.", "values": {"surface_energy_J_per_m2": 1.36, "work_function_eV": 3.8, "tensile_surface_stress_averaged_over_directions_N_per_m": 3.7, "outer_atoms_move_out_from_slab_middle_A": {"Zr": 0.05, "Ir": -0.23}}, "structure": {"cell": {"a": 3.293}, "sites": [["Zr", "1a", 0, 0, 0], ["Ir", "1b", 0.5, 0.5, 0.5]], "relaxed_in": "r²SCAN", "starting_structure": "a calculated one from the Materials Project", "slab": {"atoms": 14, "thickness_A": 16.3, "surface_cell": {"a": 3.29, "b": 4.66, "gamma": 90.0}}}, "ground_state": {"method": "r²SCAN", "program": "dft", "energy_above_hull_meV_per_atom": 129, "magnetic_order": "none"}, "notes_on_the_results": {"notes": ["Relaxed in a learned potential, the crystal itself gains a little by distorting, which may have lowered this surface energy by up to 0.10 J/m².", "The remaining notes are on the crystal's structure and ground state.", "The crystal lies 129 meV per atom above another structure of this formula, one from the Materials Project in space group Cmcm."]}, "run_times": {"this_property": ["The learned potential PET-OMat, first guess at the structure, which DFT may not use (2 atoms): 12 s on 4 vCPUs (AMD EPYC).", "The learned potential PET-OMat, screening and relaxations of candidate slabs, 3 runs (at most 112 atoms): from 27 s (1 face) to 69 s (7 faces) on 16 vCPUs (AMD EPYC), summing to 2.0 min.", "r²SCAN relaxation in a fixed cell, 4 runs (cell with vacuum): from 17 s (20 atoms, 64 k-points, 5 steps) to 58 s (32 atoms, 40 k-points, 7 steps) on 16 vCPUs (AMD EPYC), summing to 2.5 min.", "r²SCAN single point, 4 runs (cell with vacuum): from 17 s (14 atoms, 204 k-points) to 59 s (32 atoms, 84 k-points) on 16 vCPUs (AMD EPYC), summing to 2.4 min.", "r²SCAN single point, 3 runs: from 15 s (4 atoms, 2,880 k-points) to 49 s (4 atoms, 2,940 k-points) on 4 vCPUs (AMD EPYC), summing to 90 s.", "Together these used 1.9 vCPU-hours.", "These runs were for 4 cuts of its faces together."]}}